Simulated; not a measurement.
{"what": "The least recoil energy that knocks NH off a surface, as in sputtering and in the ion step of plasma atomic layer etching", "surface": "GaN(10-10), with one F on each top Ga and one H on each top N", "kick": "It's given to the group NH, led by its N, along the outward normal. All its atoms get the same velocity, whereas a real collision usually hits one. Of a recoil of the N alone, only 93% would be the motion of the group as a whole, so its threshold could be quite different.", "series": "Other records change the material, its ending, the modifier, its coverage, the kicked atoms or the angle.", "method": "Born–Oppenheimer molecular dynamics in plane-wave PAW DFT, with r²SCAN in VASP, a cutoff of 400 eV and no dipole correction. It has Γ alone, Gaussian smearing of 0.08 eV, whose free energy it follows, and the PAW files F, Ga_d, H and N.", "search": "The kicked atoms are given one common velocity, and the rest start still, at 0 K. Velocity Verlet moves them on VASP's forces, with no thermostat and a time step that keeps each move under about 0.1 Å. As bonds stretch, the electrons are solved again from spin-polarised starts, and a lower state is taken. A trial near the threshold then goes back to about where that state became the lower. The energy that it still gains is added to the outward motion of the kicked atoms and their ligands. A trial ends once the leading atom has turned back, or has come clear, with whatever it carries, by 2.5 Å more than the covalent radii's sum and at least 4 Å, or by 0.8 Å less once it's over the whole slab and pulled by under 0.2 eV/Å. One that does neither in 1.6 ps or 700 steps, or that nears the slab's next image, counts as not leaving. One that is clear counts as leaving if it has energy to spare. That is its kinetic energy along the normal, less the binding that remains and the numerical drift of the total energy, of which a hot molecule, or one with atoms that weren't kicked, is charged only its rise's share. The binding comes from the slab and the fragment calculated apart, each neutral and as it stands. Kicks are tried until one that takes it off and one that doesn't lie within 6%. That assumes that a stronger kick never does less, which can fail where the atom runs into others or can take them with it. Where that seemed likely, a weaker kick was tried too.", "limits": "This is one site and one direction, and counts only the first flight. What leaves is taken to be neutral, and the electrons stay in their lowest state that was found. Their total spin is free to change, which a real flight may be too quick for, and would then cost more. There are no vibrations, which would spread the threshold, and no spin–orbit coupling, which would lower it for a heavy open-shell atom. It isn't the ion energy at which sputtering begins, since an ion passes on only part of its energy, and that has to be turned outwards.", "check_against_measurements": "Three thresholds in r²SCAN were checked against electron-beam damage. A threshold's largest part is the energy to free an atom, which was checked by 24 elements' cohesive energies, without zero-point or spin–orbit terms. In r²SCAN those are a mean of 0.36 eV (6%) off, and the differences between elements 0.51 eV (25%), of which 94% have the right sign. The three thresholds meet the marks that were set beforehand, and those differences miss theirs, of 20%. Neither check has a surface of this sort, so it's unchecked.", "slab": "Ga₄₈F₁₂H₁₂N₄₈, over 99 Å². The slab was cut from the bulk crystal, with 4 bilayers and the same ending on its back. That and the lowest 2 bilayers are held. The best arrangements from annealing with the learned potential PET-MAD-S were at most 0.01 eV lower in DFT. Its lattice is r²SCAN+rVV10's, from our DFT code. Its free atoms were relaxed in r²SCAN in VASP, to a largest force of 0.03 eV/Å.", "threshold_in_r²SCAN": {"eV": 8.2, "between_eV": [7.982, 8.421], "found": "as the middle of those two kicks, to within 2.7%", "the_N_leaves_just_above_it_as": "NH", "ratio_to_the_frozen_removal_energy": 1.22}, "the_kicked_atoms": {"about": "In r²SCAN, before the kick. Bonds are judged by distance, up to 1.25 times the covalent radii's sum, but none is counted between a compound's cations, and only one for an H on a non-metal. Bader's charges scatter by about 0.1 e between like atoms.", "kicked_mass_Da": 15.0, "depth_of_the_N_under_the_highest_atom_Å": 1.6, "bonds_to_the_rest_Å": {"N–Ga": [1.94, 1.94, 1.94]}, "bonds_within_the_group_Å": {"N–H": [1.03]}, "Bader_charges_e": {"the_kicked_N": -1.52, "the_whole_group": -1.02, "mean_of_the_atoms_that_hold_it": {"Ga": 1.67}}, "the_slab's_gap_on_these_k_points_eV": 2.91}, "frozen_removal_energy": {"about": "The energy to take the kicked atoms far away with every atom frozen, theirs and the slab's, as single points on the r²SCAN structure. The slab and the free atoms are each neutral, and each the lowest that a few starting spins led to. The other methods start from r²SCAN's electronic states, and only rVV10 has long-range dispersion. Nothing relaxes, so it's more than a desorption energy.", "eV": {"r²SCAN": 6.7, "r²SCAN+rVV10": 6.84, "PBEsol": 7.03, "RPBE": 5.87, "HSE06": 6.67}, "the_methods": "agree that it costs energy", "spread_eV": 1.16, "spread_%_of_r²SCAN's": 17.3, "moments_in_r²SCAN_μB": {"free NH": 2, "the slab that is left": 0.0}}, "trials_in_r²SCAN": [{"kick_eV": 7.982, "outcome": "the N turned back", "after_fs": 133, "steps_calculated": 130, "highest_rise_of_the_group's_centre_Å": 2.47, "gained_by_changes_of_spin_state_eV": 0.1, "drift_of_the_total_energy_%_of_the_kick": 2.0}, {"kick_eV": 8.421, "outcome": "NH leaves", "after_fs": 165, "steps_calculated": 147, "highest_rise_of_the_group's_centre_Å": 4.85, "kinetic_energy_along_the_normal_eV": 0.5, "binding_that_remains_eV": -0.02, "spare_eV": 0.47, "gained_by_changes_of_spin_state_eV": 0.59, "drift_of_the_total_energy_%_of_the_kick": 1.7}, {"kick_eV": 8.787, "outcome": "NH leaves", "after_fs": 81, "steps_calculated": 78, "highest_rise_of_the_group's_centre_Å": 3.81, "kinetic_energy_along_the_normal_eV": 0.86, "binding_that_remains_eV": 0.16, "spare_eV": 0.58, "gained_by_changes_of_spin_state_eV": 0.03, "drift_of_the_total_energy_%_of_the_kick": 1.3}, {"kick_eV": 9.674, "outcome": "NH leaves", "after_fs": 61, "steps_calculated": 48, "highest_rise_of_the_group's_centre_Å": 3.87, "kinetic_energy_along_the_normal_eV": 2.27, "binding_that_remains_eV": -0.04, "spare_eV": 2.23, "gained_by_changes_of_spin_state_eV": 0.03, "drift_of_the_total_energy_%_of_the_kick": 0.9}], "tests_of_the_method": {"The frozen removal energy in r²SCAN on a shifted 2×2 mesh": {"eV": 6.84, "difference_eV": 0.15, "difference_%": 2.2}}, "structure": {"about": "In Å, with atoms counted from 0.", "cell": [[10.845, 0.0, 0.0], [-4.937, 9.095, 0.0], [0.0, 0.0, 26.3]], "symbols": ["Ga", "Ga", "Ga", "Ga", "Ga", "Ga", "N", "N", "N", "N", "N", "N", "Ga", "Ga", "Ga", "Ga", "Ga", "Ga", "N", "N", "N", "N", "N", "N", "Ga", "Ga", "Ga", "Ga", "Ga", "Ga", "N", "N", "N", "N", "N", "N", "Ga", "Ga", "Ga", "Ga", "Ga", "Ga", "N", "N", "N", "N", "N", "N", "Ga", "Ga", "Ga", "Ga", "Ga", "Ga", "N", "N", "N", "N", "N", "N", "Ga", "Ga", "Ga", "Ga", "Ga", "Ga", "N", "N", "N", "N", "N", "N", "Ga", "Ga", "Ga", "Ga", "Ga", "Ga", "N", "N", "N", "N", "N", "N", "Ga", "Ga", "Ga", "Ga", "Ga", "Ga", "N", "N", "N", "N", "N", "N", "F", "F", "F", "F", "F", "F", "H", "H", "H", "H", "H", "H", "F", "F", "F", "F", "F", "F", "H", "H", "H", "H", "H", "H"], "positions": [[4.201, 2.25, 3.594], [1.732, 6.798, 3.594], [6.993, 3.766, 3.594], [4.524, 8.314, 3.594], [-1.06, 5.282, 3.594], [1.409, 0.734, 3.594], [3.276, 3.954, 3.599], [0.807, 8.502, 3.599], [6.068, 5.47, 3.599], [8.537, 0.923, 3.599], [-1.985, 6.986, 3.599], [0.484, 2.439, 3.599], [4.343, 5.319, 4.478], [6.811, 0.772, 4.478], [-3.71, 6.835, 4.478], [-1.242, 2.288, 4.478], [-0.918, 8.351, 4.478], [1.55, 3.803, 4.478], [3.421, 7.016, 4.52], [5.89, 2.469, 4.52], [-4.632, 8.532, 4.52], [-2.163, 3.984, 4.52], [3.098, 0.953, 4.52], [0.629, 5.5, 4.52], [5.585, 3.032, 6.345], [3.116, 7.579, 6.344], [-2.469, 4.547, 6.345], [0.0, 0.0, 6.344], [0.324, 6.063, 6.344], [2.792, 1.516, 6.345], [4.654, 4.746, 6.312], [7.122, 0.198, 6.312], [-3.399, 6.262, 6.312], [-0.931, 1.714, 6.311], [-0.607, 7.778, 6.311], [1.862, 3.23, 6.311], [5.746, 6.063, 7.238], [8.214, 1.516, 7.238], [-2.307, 7.579, 7.237], [0.162, 3.032, 7.237], [5.423, 0.0, 7.237], [2.954, 4.548, 7.237], [4.816, 7.777, 7.264], [7.284, 3.23, 7.265], [1.7, 0.198, 7.264], [-0.769, 4.745, 7.264], [4.492, 1.714, 7.264], [2.023, 6.261, 7.264], [6.981, 3.789, 9.108], [4.512, 8.336, 9.107], [-1.072, 5.304, 9.107], [1.396, 0.757, 9.107], [1.72, 6.82, 9.107], [4.189, 2.273, 9.107], [6.05, 5.504, 9.079], [8.519, 0.956, 9.079], [-2.003, 7.02, 9.078], [0.466, 2.472, 9.078], [0.789, 8.535, 9.078], [3.258, 3.988, 9.078], [-3.701, 6.817, 10.007], [-1.232, 2.269, 10.007], [-0.908, 8.332, 10.007], [1.56, 3.785, 10.007], [6.821, 0.753, 10.007], [4.352, 5.301, 10.007], [-4.633, 8.534, 10.038], [-2.164, 3.986, 10.039], [3.097, 0.955, 10.038], [0.628, 5.502, 10.038], [5.889, 2.47, 10.039], [3.42, 7.018, 10.038], [-2.475, 4.558, 11.874], [-0.006, 0.01, 11.874], [0.317, 6.074, 11.874], [2.786, 1.526, 11.874], [3.11, 7.589, 11.874], [5.578, 3.042, 11.874], [-3.397, 6.258, 11.836], [-0.929, 1.71, 11.836], [-0.605, 7.774, 11.836], [1.864, 3.226, 11.836], [7.124, 0.195, 11.836], [4.656, 4.742, 11.836], [-2.296, 7.557, 12.763], [0.173, 3.01, 12.763], [0.497, 9.073, 12.763], [2.965, 4.526, 12.763], [8.226, 1.494, 12.763], [5.757, 6.041, 12.763], [1.717, 0.167, 12.761], [-0.752, 4.714, 12.762], [4.509, 1.683, 12.762], [2.04, 6.23, 12.762], [7.301, 3.198, 12.761], [4.832, 7.746, 12.762], [-1.916, 6.868, 14.362], [0.552, 2.319, 14.362], [0.876, 8.384, 14.362], [3.344, 3.835, 14.362], [8.605, 0.804, 14.362], [6.137, 5.352, 14.362], [1.527, 0.517, 13.711], [-0.942, 5.064, 13.712], [4.319, 2.032, 13.711], [1.85, 6.58, 13.711], [7.111, 3.548, 13.711], [4.643, 8.096, 13.711], [4.566, 1.578, 2.001], [2.098, 6.124, 2.0], [7.358, 3.093, 2.001], [4.89, 7.641, 2.0], [-0.695, 4.609, 2.0], [1.775, 0.061, 2.0], [3.095, 4.287, 2.646], [0.626, 8.835, 2.646], [5.887, 5.803, 2.646], [8.356, 1.256, 2.646], [-2.166, 7.319, 2.646], [0.303, 2.772, 2.646]], "held_atoms": [0, 1, 2, 3, 4, 5, 6, 7, 8, 9, 10, 11, 12, 13, 14, 15, 16, 17, 18, 19, 20, 21, 22, 23, 24, 25, 26, 27, 28, 29, 30, 31, 32, 33, 34, 35, 36, 37, 38, 39, 40, 41, 42, 43, 44, 45, 46, 47, 108, 109, 110, 111, 112, 113, 114, 115, 116, 117, 118, 119], "kicked_atoms": [90, 102], "direction_of_the_kick": [0, 0, 1], "moves_of_over_0.2_Å_by_the_end_of_the_trial_at_8.421_eV": {"N 90": [0.82, -1.52, 4.86], "F 96": [-0.34, 0.65, 0.07], "F 97": [-0.15, 0.3, 0.2], "H 102": [0.7, -1.24, 4.68]}}, "run_times": ["r²SCAN relaxation in VASP (120 atoms): 674 s on 32 vCPUs (AMD EPYC).", "single point in VASP (r²SCAN), 7 runs (118 to 120 atoms): 191 to 666 s each on 32 vCPUs (AMD EPYC, Intel Xeon).", "single points of a free atom or molecule in VASP, in several spin states (r²SCAN), 4 runs (2 atoms): 40 to 65 s each on 16 vCPUs (AMD EPYC, Intel Xeon).", "a leg of a r²SCAN trajectory in VASP, 15 runs (120 atoms): 424 to 5,339 s each on 32 vCPUs (AMD EPYC, Intel Xeon).", "single points in VASP (r²SCAN, r²SCAN+rVV10, PBEsol, RPBE), 2 runs (118 to 120 atoms): 271 to 328 s each on 32 vCPUs (AMD EPYC, Intel Xeon).", "single points of a free atom or molecule in VASP, in several spin states (r²SCAN, r²SCAN+rVV10, PBEsol, RPBE) (2 atoms): 94 s on 16 vCPUs (AMD EPYC).", "r²SCAN single point in VASP, with Bader's charges by critic2 (120 atoms): 165 s on 32 vCPUs (AMD EPYC).", "single points in VASP (r²SCAN, HSE06), 2 runs (118 to 120 atoms): 1,001 to 1,279 s each on 32 vCPUs (AMD EPYC).", "single points of a free atom or molecule in VASP, in several spin states (r²SCAN, HSE06) (2 atoms): 81 s on 16 vCPUs (AMD EPYC)."]}